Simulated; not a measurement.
{"material": "amorphous SiO₂/largely crystalline HfO₂ with an oxide layer of 50% Lu and 50% Yb", "family": "dipole layers between amorphous silica and largely crystalline hafnia", "design": {"dopant": "Lu", "codopant": "Yb", "share": 50}, "added_cations_1e14_per_cm2": {"Lu": 3.63, "Yb": 3.63}, "method": "Learned potentials made this structure. NEP89 quenched the two films, and PET-MAD relaxed them, and then, with every mass set to 25 u, melted the middle of the stack at 5000 K, held it at 3200 K for 4.5 ps, cooled it to 1400 K in 9 ps and then to 100 K, and relaxed it. r²SCAN in VASP at 420 eV (PAW, Γ point, dipole correction) then relaxed it for up to 12 steps, towards 0.12 eV/Å. Atoms tagged 0 stayed where the potentials put them, and those tagged 2 moved as one body. A threshold shift is the vacuum step of a blank, which is the same stack with a layer of HfO₂, less this stack's. The learned potential is poor for open 4f shells, so it melted Lu in place of Yb, and only the DFT relaxation tells the two apart. There Yb is trivalent, with its 4f electrons held in the core, so their levels are left out of the gap. Our DFT code has no PAW file of Eu, Gd or Yb with 4f in the core, so VASP calculated these cells. The undoped ones are our DFT code's.", "check_against_measurements": "This method missed its check: for six elements, differences between mean shifts were 0.32 V off, where 0.25 was allowed and predicting no change gives 0.44. That supports a large change's direction, and not its size. The other quantities are unchecked. No measured shift was compared for Lu. No measured shift was compared for Yb.", "limits": "There is no silicon channel, gate metal or fixed charge, and the layer was put at the interface by hand. The potentials have no explicit long-range electrostatics. PET-MAD's energies favour large dipoles more than r²SCAN's do, so it probably exaggerates differences between layers. The slab's free faces can set its gap. The melt's height is fixed by an assumed volume for each oxide, which the added thickness mostly repeats.", "note": "This is one small glass. Its step scatters from glass to glass by 0.6 to 1.2 V, depending on the layer, so only the mean of many is a prediction. A state's shares are of its weight inside VASP's PAW spheres, and another division would give other shares.", "zero_of_the_shifts": "The blank only adds HfO₂ to HfO₂, which should shift nothing, yet its vacuum step lies 0.26 ± 0.05 V from that of the stack with no layer, for an unknown cause. So the zero of these shifts is unsure by about that much, and those from the blank were mostly more negative than the measured ones.", "threshold_shift_of_all_cells_V": {"mean": -0.288, "standard_error": 0.083, "cells": 128, "mean_from_the_stack_with_no_layer": -0.023}, "r2SCAN": {"vacuum_step_hafnia_less_silica_eV": -1.739, "slab_gap_eV": 3.548, "highest_filled_state_shares": {"O": 0.98, "Si": 0.02, "Hf": 0.0, "Yb": 0.01, "Lu": 0.0}, "lowest_empty_state_shares": {"O": 0.15, "Si": 0.0, "Hf": 0.85, "Yb": 0.0, "Lu": 0.0}, "threshold_shift_V": 0.113, "largest_force_left_eV_per_angstrom": 0.621, "dopants": {"Lu": {"effective_coordination_number": 4.9, "oxygen_bond_angstrom": 2.193, "share_of_its_oxygens_on_Si": 0.18, "share_of_its_oxygens_on_Hf": 0.76}, "Yb": {"effective_coordination_number": 5.02, "oxygen_bond_angstrom": 2.199, "share_of_its_oxygens_on_Si": 0.41, "share_of_its_oxygens_on_Hf": 0.47}}, "Si_O_Si_bridges": 43, "oxygens_on_one_Si": 10, "O_O_bonds": 0}, "structure_from_the_learned_potentials": {"cell_angstrom": [10.5, 10.5, 29.0], "elements": "O Si O O O O O O O O O O O Si Si Si O O Si Si O O O O Si Si O Si Si O Si O Si O O O O Si O Si Si O O O Si O O O O O Si O O O O O O O Si O Si O Si O O Si Si Si Si O O O O Hf O O O Hf O O O Hf O O Hf O O Hf Hf O O Hf O O O O Hf O O O O Hf Hf O Hf O Hf Hf O Hf O O O Hf O O Hf O O Hf O O O Hf Hf O Hf O O O O Hf Hf O O Hf O O O O O Hf O O Yb O O Yb O O O O O O Lu Yb Yb Lu O Lu O O Lu O", "tags": "10011000111011110011001000001110011011000111110101101001111000011100110012112122211122112221111112212122222121121222112122112111221221122111222111111111111111111111", "positions_angstrom": [[7.504, 0.048, 11.77], [8.002, 7.991, 6.145], [7.133, 3.147, 7.516], [8.016, 6.472, 9.519], [0.061, 6.233, 14.0], [8.863, 3.274, 5.609], [6.727, 7.056, 5.759], [1.797, 2.548, 8.595], [3.783, 8.913, 13.191], [1.525, 7.856, 12.468], [3.704, 6.213, 11.099], [3.029, 1.208, 6.681], [9.918, 9.938, 12.227], [6.363, 0.884, 10.994], [1.147, 7.452, 14.008], [6.978, 7.44, 13.517], [7.755, 9.486, 5.484], [6.931, 1.698, 5.26], [5.072, 5.766, 11.784], [2.704, 8.898, 12.014], [6.109, 5.636, 7.892], [7.339, 0.576, 7.62], [1.309, 5.446, 10.691], [2.779, 5.827, 8.497], [5.842, 5.8, 6.304], [6.678, 1.872, 8.387], [9.803, 2.257, 8.064], [6.895, 0.259, 6.061], [4.61, 9.071, 9.635], [3.201, 2.247, 12.625], [1.837, 2.498, 13.435], [10.271, 7.116, 8.277], [10.006, 3.238, 6.746], [2.005, 10.351, 11.908], [9.192, 4.337, 18.987], [5.298, 10.439, 6.063], [6.082, 5.428, 10.575], [4.262, 3.092, 11.766], [10.113, 4.796, 7.192], [2.876, 5.554, 6.897], [8.895, 7.682, 8.935], [7.121, 1.824, 9.91], [3.573, 3.796, 10.463], [5.394, 10.258, 10.411], [8.577, 9.325, 11.588], [0.364, 0.877, 10.154], [8.03, 8.326, 7.73], [2.526, 6.831, 14.734], [1.516, 6.285, 6.312], [5.525, 2.024, 11.804], [0.551, 0.463, 11.698], [4.183, 9.732, 8.229], [4.989, 4.339, 12.622], [0.881, 2.665, 6.097], [4.234, 6.1, 6.174], [8.972, 8.807, 10.105], [1.844, 1.873, 14.922], [3.328, 8.68, 10.522], [2.751, 5.294, 10.103], [3.01, 3.944, 6.704], [10.464, 6.344, 6.853], [6.355, 4.455, 5.489], [4.367, 0.51, 7.267], [3.842, 9.254, 16.203], [10.307, 3.33, 10.499], [6.413, 6.367, 9.296], [2.219, 2.569, 7.015], [7.271, 3.165, 5.904], [0.309, 2.335, 9.372], [5.602, 7.783, 9.426], [9.401, 7.14, 5.847], [5.075, 1.674, 8.169], [6.626, 5.261, 18.392], [9.173, 10.258, 23.312], [3.817, 7.622, 20.094], [0.69, 8.596, 15.011], [5.673, 8.794, 21.919], [7.29, 8.973, 18.346], [2.173, 1.017, 21.733], [2.174, 3.542, 21.921], [7.424, 1.051, 23.688], [7.572, 3.453, 18.17], [7.504, 4.057, 16.241], [4.151, 10.474, 19.049], [7.422, 7.676, 22.209], [3.921, 6.302, 23.68], [1.99, 2.019, 17.946], [4.3, 7.926, 14.85], [2.173, 10.259, 23.314], [3.924, 9.11, 23.74], [9.171, 1.012, 21.73], [5.58, 1.318, 19.541], [7.42, 2.355, 20.05], [5.616, 2.696, 18.062], [6.618, 0.051, 17.191], [9.055, 1.95, 17.973], [8.951, 0.8, 19.655], [3.923, 1.052, 23.684], [2.173, 8.792, 21.922], [0.371, 1.86, 19.991], [5.674, 6.268, 21.727], [2.304, 6.203, 19.605], [3.923, 2.427, 22.213], [9.173, 3.537, 21.924], [5.673, 5.011, 23.309], [7.42, 3.862, 23.739], [3.922, 7.678, 22.211], [0.276, 3.177, 18.214], [7.422, 9.11, 23.736], [3.515, 8.786, 18.083], [5.501, 7.996, 18.224], [0.424, 3.859, 23.739], [3.846, 2.195, 20.165], [5.674, 10.26, 23.312], [9.175, 8.789, 21.921], [0.42, 6.3, 23.689], [7.576, 10.21, 15.531], [4.968, 6.304, 15.866], [9.176, 6.261, 21.728], [2.288, 0.901, 19.554], [2.167, 6.266, 21.73], [3.924, 3.861, 23.739], [0.6, 7.288, 20.09], [4.997, 4.687, 16.934], [0.422, 7.672, 22.214], [5.568, 6.937, 12.787], [5.595, 6.503, 19.587], [9.503, 0.168, 15.806], [0.424, 9.108, 23.74], [7.422, 6.303, 23.68], [0.012, 3.78, 16.292], [2.173, 5.01, 23.312], [7.422, 2.424, 22.214], [7.506, 7.439, 19.911], [3.056, 4.186, 16.681], [0.423, 2.424, 22.213], [5.673, 3.544, 21.918], [1.215, 4.853, 18.687], [6.42, 8.655, 14.478], [9.316, 9.558, 18.809], [5.676, 1.018, 21.732], [9.173, 5.009, 23.313], [0.421, 1.049, 23.684], [4.119, 5.295, 18.925], [10.398, 8.954, 16.904], [10.097, 6.616, 17.115], [5.054, 3.2, 15.465], [6.8, 3.445, 14.27], [8.968, 3.827, 13.813], [1.442, 4.022, 13.406], [1.744, 9.786, 18.449], [0.49, 1.7, 12.805], [8.04, 8.064, 12.457], [7.616, 1.517, 14.585], [1.568, 5.656, 16.416], [9.082, 5.446, 15.411], [10.478, 4.683, 12.104], [3.387, 2.162, 16.286], [2.37, 7.143, 17.781], [9.409, 6.402, 19.268], [7.492, 6.121, 14.223], [8.215, 8.508, 16.632], [9.799, 2.104, 14.875], [7.094, 10.385, 19.795]]}, "structure_after_r2SCAN": {"cell_angstrom": [10.5, 10.5, 29.0], "elements": "O Si O O O O O O O O O O O Si Si Si O O Si Si O O O O Si Si O Si Si O Si O Si O O O O Si O Si Si O O O Si O O O O O Si O O O O O O O Si O Si O Si O O Si Si Si Si O O O O Hf O O O Hf O O O Hf O O Hf O O Hf Hf O O Hf O O O O Hf O O O O Hf Hf O Hf O Hf Hf O Hf O O O Hf O O Hf O O Hf O O O Hf Hf O Hf O O O O Hf Hf O O Hf O O O O O Hf O O Yb O O Yb O O O O O O Lu Yb Yb Lu O Lu O O Lu O", "tags": "10011000111011110011001000001110011011000111110101101001111000011100110012112122211122112221111112212122222121121222112122112111221221122111222111111111111111111111", "positions_angstrom": [[7.524, 0.005, 11.738], [8.002, 7.991, 6.145], [7.133, 3.147, 7.516], [8.025, 6.478, 9.533], [0.174, 6.184, 13.919], [8.863, 3.274, 5.609], [6.727, 7.056, 5.759], [1.797, 2.548, 8.595], [3.841, 8.897, 13.054], [1.555, 7.827, 12.318], [3.691, 6.202, 11.077], [3.029, 1.208, 6.681], [9.947, 9.934, 12.201], [6.386, 0.87, 10.998], [1.248, 7.41, 13.861], [7.058, 7.375, 13.372], [7.755, 9.486, 5.484], [6.931, 1.698, 5.26], [5.062, 5.748, 11.738], [2.729, 8.885, 11.91], [6.109, 5.636, 7.892], [7.339, 0.576, 7.62], [1.318, 5.364, 10.662], [2.779, 5.827, 8.497], [5.842, 5.8, 6.304], [6.678, 1.872, 8.387], [9.803, 2.257, 8.064], [6.895, 0.259, 6.061], [4.636, 9.074, 9.618], [3.25, 2.175, 12.512], [1.908, 2.454, 13.348], [10.271, 7.116, 8.277], [10.006, 3.238, 6.746], [2.037, 10.34, 11.837], [9.267, 4.295, 18.728], [5.298, 10.439, 6.063], [6.078, 5.409, 10.538], [4.306, 3.078, 11.719], [10.113, 4.796, 7.192], [2.876, 5.554, 6.897], [8.895, 7.682, 8.935], [7.131, 1.81, 9.904], [3.628, 3.781, 10.41], [5.37, 10.283, 10.421], [8.626, 9.321, 11.529], [0.369, 0.844, 10.105], [8.03, 8.326, 7.73], [2.639, 6.782, 14.54], [1.516, 6.285, 6.312], [5.616, 2.05, 11.834], [0.58, 0.444, 11.647], [4.183, 9.732, 8.229], [4.988, 4.337, 12.586], [0.881, 2.665, 6.097], [4.234, 6.1, 6.174], [9.022, 8.85, 10.042], [1.931, 1.798, 14.814], [3.325, 8.647, 10.424], [2.762, 5.265, 10.077], [3.01, 3.944, 6.704], [10.464, 6.344, 6.853], [6.355, 4.455, 5.489], [4.367, 0.51, 7.267], [3.941, 9.2, 15.976], [10.287, 3.283, 10.489], [6.425, 6.372, 9.286], [2.219, 2.569, 7.015], [7.271, 3.165, 5.904], [0.311, 2.311, 9.357], [5.652, 7.805, 9.432], [9.401, 7.14, 5.847], [5.075, 1.674, 8.169], [6.71, 5.22, 18.173], [9.228, 10.209, 22.998], [3.866, 7.596, 19.802], [0.822, 8.578, 14.843], [5.728, 8.746, 21.604], [7.361, 8.937, 18.076], [2.228, 0.968, 21.418], [2.229, 3.494, 21.606], [7.478, 1.003, 23.374], [7.652, 3.429, 17.956], [7.524, 4.031, 16.031], [4.205, 10.499, 18.657], [7.477, 7.627, 21.894], [3.976, 6.253, 23.366], [2.048, 1.991, 17.688], [4.398, 7.862, 14.648], [2.228, 10.211, 22.999], [3.979, 9.061, 23.426], [9.226, 0.963, 21.415], [5.636, 1.278, 19.252], [7.482, 2.316, 19.765], [5.693, 2.671, 17.813], [6.734, -0.003, 16.912], [9.119, 1.931, 17.682], [9.007, 0.769, 19.355], [3.978, 1.003, 23.369], [2.228, 8.744, 21.607], [0.425, 1.815, 19.708], [5.729, 6.22, 21.413], [2.355, 6.184, 19.291], [3.978, 2.378, 21.899], [9.228, 3.489, 21.61], [5.728, 4.962, 22.995], [7.475, 3.813, 23.424], [3.976, 7.629, 21.896], [0.347, 3.141, 17.98], [7.477, 9.061, 23.421], [3.584, 8.743, 17.828], [5.567, 7.986, 17.972], [0.479, 3.81, 23.424], [3.908, 2.142, 19.876], [5.729, 10.212, 22.998], [9.23, 8.74, 21.606], [0.475, 6.251, 23.374], [7.722, 10.135, 15.294], [5.115, 6.25, 15.63], [9.231, 6.213, 21.413], [2.35, 0.864, 19.261], [2.222, 6.217, 21.416], [3.979, 3.812, 23.424], [0.647, 7.246, 19.792], [5.105, 4.628, 16.671], [0.478, 7.624, 21.9], [5.598, 6.932, 12.704], [5.657, 6.481, 19.295], [9.628, 0.08, 15.619], [0.479, 9.06, 23.426], [7.477, 6.254, 23.366], [0.092, 3.76, 16.089], [2.228, 4.961, 22.997], [7.477, 2.376, 21.9], [7.566, 7.406, 19.639], [3.18, 4.145, 16.405], [0.478, 2.375, 21.898], [5.728, 3.495, 21.604], [1.329, 4.777, 18.43], [6.524, 8.594, 14.33], [9.375, 9.527, 18.566], [5.731, 0.969, 21.417], [9.228, 4.96, 22.998], [0.476, 1.001, 23.37], [4.194, 5.301, 18.623], [10.519, 8.858, 16.738], [10.172, 6.556, 16.932], [5.16, 3.102, 15.237], [6.894, 3.351, 14.037], [9.056, 3.758, 13.715], [1.55, 3.989, 13.331], [1.809, 9.726, 18.219], [0.535, 1.696, 12.73], [8.11, 8.01, 12.319], [7.738, 1.456, 14.425], [1.646, 5.541, 16.143], [9.138, 5.425, 15.294], [10.489, 4.613, 12.095], [3.512, 2.105, 16.101], [2.419, 7.106, 17.482], [9.451, 6.337, 19.027], [7.605, 6.015, 13.961], [8.312, 8.426, 16.408], [9.875, 2.044, 14.779], [7.151, 10.368, 19.497]]}, "run_times": ["melt and quench of 2 cells with the learned potential PET-MAD, 64 runs (164 atoms): 2,031 to 5,452 s each on 4 vCPUs (AMD EPYC, Intel Xeon).", "r²SCAN relaxation in VASP, 128 runs (164 atoms): 2,058 to 8,592 s each on 16 vCPUs (AMD EPYC, Intel Xeon).", "HSE06 single point in VASP, 4 runs (164 atoms): 1,301 to 2,022 s each on 16 vCPUs (AMD EPYC, Intel Xeon)."]}